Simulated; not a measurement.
{"material": "Cu(001) on InTaO₄(010) (wolframite structure)", "family": "metal films on oxides and halides", "design": {"metal": "Cu(001)", "substrate": "InTaO4(010)"}, "interface": "Cu(001) on InTaO₄(010) (wolframite structure)", "metal_structure": "fcc", "model": "A clean film on a clean face, at 0 K. It is strained to a common cell with at least six of its atoms to a layer, and never to a smaller one or a multiple of that, even where the two lattices match, so it usually meets the face at many different sites. The work of adhesion is the work to part them, or twice the metal's surface energy if that is less. The contact angle follows from it by the Young–Dupré equation.", "method": "r²SCAN+rVV10 with PAW at 450 eV, in the DFT code. The learned potential PET-MAD searched for the face's reconstruction and the film's placing, and DFT relaxed the lowest that it found, with the ceramic's lower half held and the film's outer layers rigid. There is no dipole correction. Each material's crystal and surface energy, and an insulator's band edges, were calculated once beforehand, and aren't among this design's timed runs.", "check_against_measurements": {"summary": "The work of adhesion was compared with published wetting, mostly read at second hand (Harding 1970, Ogino 1973, Li 1992, Gladkikh 2015, and others). Nearly all is of liquid drops, whose works were divided by 0.78, the median ratio of the liquids' measured tensions to the calculated surface energies. On 46 pairs, changes were 0.73 J/m² off, against 0.84 for predicting none, but changes of substrate alone were no better than predicting none, and Fe, Co and Ni on silica came out about 1 J/m² too low. So the least change is supported only for a change of metal. A single contact angle, fitted to all pairs, does better, at 0.60. Pairs that reacted in the laboratory were left out, though some are allowed here, such as Ti on MgO. The angle was not scored, and the height and the barrier are unchecked. Three pairs that were found later, on Y₂O₃ and BaTiO₃, were missed by 0.4 to 0.6 J/m², and leave those figures nearly as they are. Only 16 of the listed crystals were compared, so the rest are unchecked, as are films of Sb, Bi and compounds.", "properties": {"work of adhesion": {"bar": "missed, with an error in a change of 0.73 J/m² where at most 0.45 was allowed, and 73% of signs right where 80% were needed", "least_change_taken_as_resolved": "0.8 J/m²"}}, "failed": {"a work of adhesion's change between two substrates": "an error in a change of 0.68 J/m², against a bar of 0.45 and 0.60 for predicting no change"}}, "warnings": ["There is no Hubbard U, and no spin unless the metal is a magnet, so electrons that pass to the oxide's cations are poorly described."], "work_of_adhesion_J_per_m2": 1.43, "work_to_part_J_per_m2": 1.43, "work_to_part_before_sides_relax_J_per_m2": 1.95, "work_to_part_by_PET_MAD_J_per_m2": 1.09, "given_back_as_sides_relax_J_per_m2": {"film": 0.05, "ceramic": 0.46}, "contact_angle_degrees": 107, "metal_surface_energy_J_per_m2": 2.02, "ceramic_surface_energy_mean_of_both_faces_J_per_m2": 1.17, "first_layer_above_highest_ceramic_atom_angstrom": 1.84, "first_layer_to_nearest_ceramic_atom": {"Cu–O": {"least_angstrom": 2.01, "mean_angstrom": 2.39, "film_atoms": 12, "film_atoms_near_the_least": 8, "near_means_within_angstrom": 0.35}, "Cu–In": {"least_angstrom": 2.56, "mean_angstrom": 3.07, "film_atoms": 12, "film_atoms_near_the_least": 6, "near_means_within_angstrom": 0.35}, "Cu–Ta": {"least_angstrom": 3.24, "mean_angstrom": 3.75, "film_atoms": 12, "film_atoms_near_the_least": 6, "near_means_within_angstrom": 0.35}}, "in_the_top_angstrom_of_a_cell_of_the_bare_face": "2 O and 1 In", "area_angstrom2": 74.7, "film_principal_strains": [0.0449, -0.0604], "angle_as_laid_between_film_shortest_in_plane_bond_and_face_shortest_repeat_degrees": 41.0, "k_mesh": [4, 3, 1], "electron_barrier_with_HSE06_edges_eV": 1.87, "ceramic_HSE06_gap_on_its_mesh_eV": 5.46, "barrier_range_over_the_middle_atoms_eV": 0.13, "barrier_definition": "The bulk's HSE06 conduction edge, lined up on the electrostatic potential at the slab's middle atoms, less the slab's r²SCAN+rVV10 Fermi level. The range is the span of those atoms' line-ups. That span is between single sites of a thin, relaxed slab, and isn't the mean's error. In 173 test designs the innermost atoms alone moved the mean by at most about 0.25 eV.", "bulk_HSE06_and_r2SCAN_edges_seconds_on_16_CPUs": 35, "crystals": ["InTaO₄ is indexed in P2/c, with a = 4.831 Å, b = 5.777 Å, c = 5.155 Å, β = 91.3°, as DFT relaxed it. It started from the Crystallography Open Database's entry 4329321, which PET-MAD relaxed first."], "structure_relaxed_by_PET_MAD": {"cell_angstrom": [[-5.264, 4.83, 0.0], [-4.936, -9.66, 0.0], [0.0, 0.0, 28.599]], "elements": ["O", "O", "O", "O", "O", "O", "In", "In", "In", "Ta", "Ta", "Ta", "O", "O", "O", "O", "O", "O", "O", "O", "O", "O", "O", "O", "Ta", "Ta", "Ta", "In", "In", "In", "O", "O", "O", "O", "O", "O", "O", "O", "O", "O", "O", "O", "In", "In", "In", "Ta", "Ta", "Ta", "O", "O", "O", "O", "O", "O", "O", "O", "O", "O", "O", "O", "Ta", "Ta", "Ta", "In", "In", "In", "O", "O", "O", "O", "O", "O", "Cu", "Cu", "Cu", "Cu", "Cu", "Cu", "Cu", "Cu", "Cu", "Cu", "Cu", "Cu", "Cu", "Cu", "Cu", "Cu", "Cu", "Cu", "Cu", "Cu", "Cu", "Cu", "Cu", "Cu", "Cu", "Cu", "Cu", "Cu", "Cu", "Cu", "Cu", "Cu", "Cu", "Cu", "Cu", "Cu", "Cu", "Cu", "Cu", "Cu", "Cu", "Cu", "Cu", "Cu", "Cu", "Cu", "Cu", "Cu"], "positions_angstrom": [[-7.339, -3.574, 5.5], [-2.293, 1.256, 5.5], [-2.184, -3.574, 5.5], [-5.435, -1.253, 5.501], [-5.326, -6.083, 5.501], [-5.544, 3.577, 5.501], [-8.909, -4.828, 6.025], [-3.864, 0.001, 6.025], [-3.754, -4.828, 6.025], [-6.387, -2.413, 6.626], [-6.278, -7.243, 6.626], [-6.496, 2.416, 6.626], [-4.694, -8.306, 7.151], [-4.913, 1.354, 7.151], [-4.803, -3.476, 7.151], [-7.971, -1.352, 7.151], [-7.862, -6.182, 7.151], [-2.816, -1.352, 7.151], [-5.431, -1.372, 8.292], [-5.321, -6.201, 8.292], [-5.54, 3.458, 8.292], [-7.345, -3.458, 8.292], [-2.3, 1.372, 8.292], [-2.19, -3.458, 8.292], [-8.966, -2.415, 8.741], [-3.92, 2.414, 8.741], [-3.811, -2.415, 8.741], [-6.334, -4.83, 9.555], [-1.289, -0.0, 9.555], [-6.443, -0.0, 9.555], [-8.215, -1.162, 9.925], [-8.106, -5.992, 9.925], [-3.06, -1.162, 9.925], [-4.453, -8.497, 9.925], [-4.672, 1.162, 9.925], [-4.562, -3.668, 9.925], [-7.139, -3.682, 11.298], [-2.088, 1.162, 11.328], [-1.993, -3.654, 11.297], [-5.629, -1.179, 11.297], [-5.535, -5.994, 11.328], [-5.748, 3.68, 11.298], [-8.911, -4.832, 11.62], [-3.872, 0.002, 11.61], [-3.75, -4.835, 11.61], [-6.37, -2.446, 12.479], [-6.281, -7.245, 12.52], [-6.519, 2.443, 12.48], [-4.623, -8.284, 12.93], [-4.904, 1.356, 12.896], [-4.738, -3.481, 12.928], [-7.986, -1.36, 12.896], [-7.939, -6.211, 12.932], [-2.885, -1.351, 12.928], [-5.425, -1.369, 14.085], [-5.337, -6.194, 14.129], [-5.604, 3.467, 14.112], [-7.284, -3.473, 14.111], [-2.286, 1.36, 14.133], [-2.2, -3.466, 14.084], [-8.923, -2.393, 14.46], [-3.966, 2.384, 14.463], [-3.812, -2.415, 14.493], [-6.364, -4.882, 15.441], [-1.256, 0.047, 15.44], [-6.447, -0.004, 15.253], [-8.125, -1.198, 15.724], [-8.24, -6.122, 15.776], [-3.029, -1.306, 15.829], [-4.323, -8.376, 15.771], [-4.767, 1.186, 15.723], [-4.589, -3.526, 15.83], [-12.326, -3.43, 17.766], [-10.766, -1.373, 17.769], [-9.04, 0.602, 17.59], [-12.288, -7.028, 17.601], [-10.665, -5.078, 17.86], [-9.049, -3.083, 17.642], [-7.304, -1.026, 17.627], [-10.535, -8.627, 17.627], [-8.792, -6.562, 17.645], [-12.436, 0.267, 17.857], [-10.804, 2.218, 17.604], [-14.046, -5.407, 17.588], [-14.106, -3.623, 19.458], [-12.452, -1.624, 19.531], [-10.698, 0.464, 19.523], [-9.077, 2.427, 19.451], [-12.398, -5.268, 19.524], [-10.645, -3.182, 19.532], [-8.992, -1.186, 19.461], [-7.329, 0.815, 19.413], [-10.59, -6.872, 19.472], [-8.917, -4.82, 19.533], [-7.246, -2.77, 19.472], [-5.565, -0.797, 19.412], [-12.384, -3.409, 21.318], [-10.712, -1.397, 21.318], [-9.039, 0.616, 21.318], [-12.302, -7.032, 21.318], [-10.63, -5.019, 21.318], [-8.957, -3.007, 21.318], [-7.284, -0.994, 21.318], [-10.548, -8.642, 21.318], [-8.875, -6.629, 21.318], [-12.466, 0.213, 21.318], [-10.794, 2.225, 21.318], [-14.057, -5.422, 21.318], [-14.098, -3.611, 23.099], [-12.426, -1.598, 23.099], [-10.753, 0.414, 23.099], [-9.08, 2.427, 23.099], [-12.343, -5.22, 23.099], [-10.671, -3.208, 23.099], [-8.998, -1.196, 23.099], [-7.325, 0.817, 23.099], [-10.589, -6.83, 23.099], [-8.916, -4.818, 23.099], [-7.243, -2.806, 23.099], [-5.571, -0.793, 23.099]]}, "structure_relaxed_by_DFT": {"cell_angstrom": [[-5.264, 4.83, 0.0], [-4.936, -9.66, 0.0], [0.0, 0.0, 28.599]], "elements": ["O", "O", "O", "O", "O", "O", "In", "In", "In", "Ta", "Ta", "Ta", "O", "O", "O", "O", "O", "O", "O", "O", "O", "O", "O", "O", "Ta", "Ta", "Ta", "In", "In", "In", "O", "O", "O", "O", "O", "O", "O", "O", "O", "O", "O", "O", "In", "In", "In", "Ta", "Ta", "Ta", "O", "O", "O", "O", "O", "O", "O", "O", "O", "O", "O", "O", "Ta", "Ta", "Ta", "In", "In", "In", "O", "O", "O", "O", "O", "O", "Cu", "Cu", "Cu", "Cu", "Cu", "Cu", "Cu", "Cu", "Cu", "Cu", "Cu", "Cu", "Cu", "Cu", "Cu", "Cu", "Cu", "Cu", "Cu", "Cu", "Cu", "Cu", "Cu", "Cu", "Cu", "Cu", "Cu", "Cu", "Cu", "Cu", "Cu", "Cu", "Cu", "Cu", "Cu", "Cu", "Cu", "Cu", "Cu", "Cu", "Cu", "Cu", "Cu", "Cu", "Cu", "Cu", "Cu", "Cu"], "positions_angstrom": [[-7.339, -3.574, 5.5], [-2.293, 1.256, 5.5], [-2.184, -3.574, 5.5], [-5.435, -1.253, 5.501], [-5.326, -6.083, 5.501], [-5.544, 3.577, 5.501], [-8.909, -4.828, 6.025], [-3.864, 0.001, 6.025], [-3.754, -4.828, 6.025], [-6.387, -2.413, 6.626], [-6.278, -7.243, 6.626], [-6.496, 2.416, 6.626], [-4.694, -8.306, 7.151], [-4.913, 1.354, 7.151], [-4.803, -3.476, 7.151], [-7.971, -1.352, 7.151], [-7.862, -6.182, 7.151], [-2.816, -1.352, 7.151], [-5.431, -1.372, 8.292], [-5.321, -6.201, 8.292], [-5.54, 3.458, 8.292], [-7.345, -3.458, 8.292], [-2.3, 1.372, 8.292], [-2.19, -3.458, 8.292], [-8.966, -2.415, 8.741], [-3.92, 2.414, 8.741], [-3.811, -2.415, 8.741], [-6.334, -4.83, 9.555], [-1.289, -0.0, 9.555], [-6.443, -0.0, 9.555], [-8.215, -1.162, 9.925], [-8.106, -5.992, 9.925], [-3.06, -1.162, 9.925], [-4.453, -8.497, 9.925], [-4.672, 1.162, 9.925], [-4.562, -3.668, 9.925], [-7.141, -3.674, 11.274], [-2.092, 1.167, 11.297], [-1.997, -3.649, 11.276], [-5.626, -1.18, 11.275], [-5.531, -5.996, 11.297], [-5.746, 3.674, 11.274], [-8.912, -4.829, 11.639], [-3.872, 0.005, 11.63], [-3.752, -4.833, 11.63], [-6.37, -2.442, 12.475], [-6.28, -7.244, 12.507], [-6.517, 2.444, 12.475], [-4.636, -8.284, 12.915], [-4.91, 1.361, 12.882], [-4.748, -3.48, 12.92], [-7.978, -1.359, 12.881], [-7.924, -6.204, 12.915], [-2.875, -1.348, 12.92], [-5.424, -1.357, 14.065], [-5.336, -6.183, 14.096], [-5.598, 3.475, 14.084], [-7.29, -3.473, 14.084], [-2.288, 1.356, 14.096], [-2.2, -3.469, 14.067], [-8.929, -2.387, 14.464], [-3.96, 2.39, 14.464], [-3.812, -2.413, 14.497], [-6.363, -4.879, 15.439], [-1.261, 0.052, 15.438], [-6.444, 0.001, 15.28], [-8.152, -1.183, 15.699], [-8.247, -6.118, 15.767], [-3.046, -1.301, 15.824], [-4.313, -8.369, 15.767], [-4.737, 1.186, 15.7], [-4.582, -3.521, 15.825], [-12.326, -3.425, 17.73], [-10.77, -1.388, 17.731], [-9.025, 0.614, 17.58], [-12.27, -7.013, 17.602], [-10.65, -5.064, 17.845], [-9.015, -3.058, 17.632], [-7.294, -1.017, 17.631], [-10.538, -8.629, 17.631], [-8.819, -6.586, 17.632], [-12.446, 0.251, 17.844], [-10.824, 2.199, 17.601], [-14.069, -5.429, 17.578], [-14.096, -3.621, 19.429], [-12.453, -1.633, 19.5], [-10.699, 0.454, 19.486], [-9.08, 2.423, 19.416], [-12.398, -5.268, 19.486], [-10.644, -3.18, 19.5], [-9.0, -1.193, 19.429], [-7.336, 0.819, 19.393], [-10.583, -6.865, 19.45], [-8.916, -4.821, 19.51], [-7.249, -2.779, 19.45], [-5.56, -0.804, 19.392], [-12.384, -3.413, 21.271], [-10.712, -1.4, 21.271], [-9.039, 0.612, 21.271], [-12.302, -7.035, 21.271], [-10.63, -5.023, 21.271], [-8.957, -3.01, 21.271], [-7.284, -0.998, 21.271], [-10.548, -8.645, 21.271], [-8.875, -6.633, 21.271], [-12.467, 0.209, 21.271], [-10.794, 2.222, 21.271], [-14.057, -5.425, 21.271], [-14.098, -3.614, 23.051], [-12.426, -1.602, 23.051], [-10.753, 0.411, 23.051], [-9.08, 2.423, 23.051], [-12.344, -5.224, 23.051], [-10.671, -3.212, 23.051], [-8.998, -1.199, 23.051], [-7.326, 0.813, 23.051], [-10.589, -6.834, 23.051], [-8.916, -4.822, 23.051], [-7.243, -2.809, 23.051], [-5.571, -0.797, 23.051]]}, "run_times": ["search of a film's placings with PET-MAD (120 atoms): 98 s on 16 vCPUs (Intel Xeon).", "r²SCAN+rVV10 relaxation of a slab, 5 runs (48 to 120 atoms): 54 to 476 s each on 16 vCPUs (AMD EPYC).", "r²SCAN+rVV10 levels of a slab (120 atoms): 156 s on 16 vCPUs (AMD EPYC)."]}